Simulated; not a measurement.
{"formula": "C15H12BrN3O", "space_group": "P2_1", "property": "spin–orbit splittings at the band edges", "method": {"name": "r²SCAN with spin–orbit coupling", "program": "dft", "known_error": "In our tests on 11 semiconductors with no atom heavier than tellurium, r²SCAN's split-off energies were typically 5% under the measured ones (in Carrier and Wei, arXiv:cond-mat/0403409), while its gaps are usually too narrow, and its spin splittings have had only one test against measurement (Sakano et al., arXiv:1205.3005)."}, "notes": ["The bands, and so the gap, were made self-consistent with spin–orbit coupling, with no atom moved.", "Coordinates of k are in the reciprocal axes of the conventional cell.", "The remaining notes are on the crystal's structure and ground state.", "In a crystal of molecules, the gap in r²SCAN+rVV10 was typically 35 to 45% narrower than by G₀W₀ in our tests."], "structure": {"cell": {"a": 7.221, "b": 5.509, "c": 16.298, "beta": 89.91}, "sites": [["C", "2a", 0.1345, -0.0189, 0.418], ["C", "2a", 0.1681, 0.39, 0.9609], ["C", "2a", 0.1764, 0.0394, 0.4988], ["C", "2a", 0.1882, 0.1334, 0.3544], ["C", "2a", 0.1965, 0.425, 0.0442], ["C", "2a", 0.2229, 0.5664, 0.9049], ["C", "2a", 0.2465, 0.5, 0.2232], ["C", "2a", 0.2712, 0.2533, 0.5157], ["C", "2a", 0.2796, 0.6386, 0.0725], ["C", "2a", 0.283, 0.3486, 0.3708], ["C", "2a", 0.307, 0.6914, 0.1608], ["C", "2a", 0.3074, 0.7787, 0.9324], ["C", "2a", 0.3233, 0.4073, 0.4522], ["C", "2a", 0.3356, 0.8145, 0.0156], ["C", "2a", 0.3525, 0.5126, 0.3035], ["H", "2a", 0.0596, 0.816, 0.4042], ["H", "2a", 0.1033, 0.2245, 0.9396], ["H", "2a", 0.1335, 0.9193, 0.5482], ["H", "2a", 0.1509, 0.2851, 0.0864], ["H", "2a", 0.1547, 0.0818, 0.292], ["H", "2a", 0.2008, 0.5371, 0.8399], ["H", "2a", 0.2492, 0.3168, 0.1983], ["H", "2a", 0.3025, 0.3024, 0.5786], ["H", "2a", 0.3565, 0.7007, 0.3243], ["H", "2a", 0.3503, 0.9161, 0.8887], ["H", "2a", 0.3957, 0.5748, 0.4659], ["H", "2a", 0.4011, 0.9784, 0.0379], ["O", "2a", 0.3693, 0.8846, 0.1846], ["N", "2a", 0.3208, 0.5749, 0.6925], ["N", "2a", 0.3928, 0.7542, 0.7045], ["N", "2a", 0.4495, 0.9592, 0.7196], ["Br", "2a", 0.0186, 0.0782, 0.759]], "relaxed_in": "r²SCAN+rVV10", "starting_structure": "a measured one from the Crystallography Open Database"}, "values": {"r²SCAN_gap_without_the_coupling_eV": 2.94, "r²SCAN_gap_with_the_coupling_eV": 2.94, "valence_top_at": "near k = (0, 0.46, 0.4)", "conduction_bottom_at": "near k = (0, 0.46, 0.4)", "valence_spin_splitting_meV": 1, "conduction_spin_splitting_meV": 2}, "ground_state": {"method": "r²SCAN+rVV10", "program": "dft", "energy_above_hull_meV_per_atom": 327, "magnetic_order": "none"}, "notes_on_the_results": {"notes": ["Without the coupling, neither edge is a threefold level that lies clear of the other bands, so no split-off energy is given.", "Spins at the valence edge: the band's two branches lie within 1 meV of each other. The edge lies 0.062 Å⁻¹ from the zone-boundary point k = (0, 0.5, 0.5), where time reversal makes them meet, and 5.7 meV higher than the band there. That is more than the splitting, so the edge has been moved by something else, and no linear coefficient describes it.", "Spins at the conduction edge: the band's two branches lie 2.0 meV apart. The edge lies 0.062 Å⁻¹ from the zone-boundary point k = (0, 0.5, 0.5), where time reversal makes them meet, and 3.8 meV lower than the band there. That is more than the splitting, so the edge has been moved by something else, and no linear coefficient describes it.", "The remaining notes are on the crystal's structure and ground state.", "Its volume ends 8% smaller than in the measured structure from which it began. The calculation leaves out thermal and zero-point expansion."]}, "run_times": {"this_property": ["r²SCAN single point, 2 runs (64 atoms): 22 s (18 k-points) and 44 s (72 k-points) on 16 vCPUs (Intel Xeon).", "r²SCAN single point with band energies, 3 runs (64 atoms, 18 k-points): from 20 s (bands at 24 k-points) to 43 s (bands at 28 k-points) on 16 vCPUs, summing to 85 s.", "r²SCAN+SOC single point with band energies (64 atoms, 18 k-points, with a search for the band edges over many further k-points): 2.0 min on 16 vCPUs (AMD EPYC).", "Together these used 73 vCPU-minutes."]}}